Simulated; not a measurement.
{"step": "Al(N(CH3)2)I* → Al(N(CH3)2)* + I*", "face": "θ-CuAl₂(101)", "about": "Part of a network of reactions for the thermal atomic layer deposition of CuAl2 on itself. The slab was cut from the crystal at rev-vdW-DF2's lattice (a = 6.044, c = 4.870 Å), and is 6.3 Å thick, with its lowest 42% of atoms held and Al and Cu outermost. In rev-vdW-DF2 its surface energy is 20% above that of the lowest face that was tried, (001), at chemical potentials midway between those of the film's equilibria with its two neighbouring solids. In rev-vdW-DF2's tests of this slab with Cl, CO and an adatom, a finer k-mesh than the energies' moved an energy of adsorption by up to 0.03 eV (2.5%), a wider cell (where the site was the same) by 0.01 eV (1.1%), and more held layers by 0.11 eV (10.4%), where the percentages are of those energies' mean size. By rev-vdW-DF2's static energies this ending would take up more Al even at the film's Al-poor limit, so a lone fragment here binds to a face that would probably be partly covered. The film is taken to be this form of the crystal, though it may grow in another, or be amorphous.", "method": "Plane-wave PAW DFT in our DFT code. rev-vdW-DF2 made the structures and vibrations, from starts that learned potentials proposed, and r²SCAN+rVV10, optB88-vdW and RPBE are single points on those structures. optB88-vdW is close kin to rev-vdW-DF2, so their agreement shows little, and RPBE has no dispersion, so it binds large fragments too weakly. A star marks what is adsorbed. Each fragment is alone in its cell on a clean face, where a film that grows is crowded and rough. Energies are electronic, with no zero-point energy unless they say so. The slab is Al48Cu24, with its lowest 30 atoms held, in a cell of 1.41 nm² by 22.5 Å, with a dipole correction. Its k-mesh is 2×2 shifted for structures and 3×3 shifted for energies, which are extrapolated from a Gaussian smearing of 0.2 eV. Each energy had a search for lower electronic states. rev-vdW-DF2's also tested for a magnet, and the other methods have spin only where it found one. Wavenumbers are with the slab held still, so by the reduced mass the stretch of a bond to one of its atoms is too low, by up to about half where that atom is much the lighter. Reactants and products are each at their lowest found, and apart, from runs that aren't among those timed here. Atoms count as bonded within 1.22 times the sum of their covalent radii plus 0.1 Å, and hollows of different stacking aren't told apart.", "search": "The learned potential PET-MAD began 18 scans and 40 guesses with the bonds half made, and refined the lowest, which it also tried at 24 other places. Another learned potential climbed from 32 copies of the lowest tops. DFT tried 4 of the lowest paths, and a lower one may exist. Moves between sites and conformers are taken to be faster than the step. One calculator jumped between all these structures, which is the likely cause of any warning on its trajectory's energy.", "known_errors": ["Against 15 barriers of small molecules on Ru, Rh, Ir and NiAl, derived from measurements (three are those of functionals that match molecular beams, one of them RPBE), the mean absolute error was 0.41 eV (46% of the mean size) in rev-vdW-DF2, 0.50 (55%) in r²SCAN+rVV10, 0.35 (39%) in optB88-vdW and 0.16 (18%) in RPBE. On average rev-vdW-DF2 put the 7 from the gas 0.56 eV (77%) too low, the 5 splittings on the surface 0.29 eV (31%) too low and the 3 recombinations 0.28 eV (22%) too high. In rev-vdW-DF2, 29 differences between them of over 0.2 eV (0.87 on average) were 58% off, and 86% had the right sign. So rev-vdW-DF2 missed our pass mark (0.2 eV and 25%, with differences under 50% off and 85% right in sign). RPBE met it. Trends between faces are barely tested. No measured case had a halogen, a precursor or a large ligand, or was on Mo or a silicide.", "In all 26 whole reactions that were checked against tabulated enthalpies (of metal halides, carbonyls and RuO₄), all four methods put the way from the gaseous precursor to the film too far uphill, by a mean 1.6 to 1.9 eV a molecule (47% to 57% of the mean size). Their spread doesn't show this error, and how it's shared among the steps is unknown.", "A random 162 steps were searched again on PET-MAD alone, about three times as hard and from another seed. In rev-vdW-DF2 its top was over 0.1 eV lower (about 14% of a typical barrier) in 24, and that much higher in 11. Only 10 of the lower ones were converged saddles that lead to the products, and those were at most 0.5 eV lower.", "As a test of the program alone, VASP made r²SCAN+rVV10 single points on the same structures for 1099 steps of smaller fragments without spin. Its barriers differed from our DFT code's by a mean 0.004 eV (0.6% of their mean size), and by at most 0.03."], "outcome": "The top is a saddle that was converged on DFT's forces, with a negative curvature along its mode. DFT relaxations from its two sides gave the structures before and after it. Those could stop at 0.05 eV/Å, so either may be a shelf and no true minimum.", "top_above_the_reactants_eV": {"rev-vdW-DF2": 0.32, "r²SCAN+rVV10": 0.41, "optB88-vdW": 0.37, "RPBE": 0.33, "range": "0.09 eV, 25% of their mean size (0.09 eV without RPBE)"}, "reaction_energy_eV": {"rev-vdW-DF2": 0.0, "r²SCAN+rVV10": -0.13, "optB88-vdW": 0.09, "RPBE": 0.05, "range": "0.22 eV, of values near zero (0.22 eV without RPBE)", "signs": "differ"}, "rates": {"about": "By transition-state theory, at kT/h over the highest in free energy of the top and the two sides, with no tunnelling, diffusion or count of equivalent paths. Where two fragments meet, a constant is per site, and is to be multiplied by both coverages. The adsorbate's atoms vibrate harmonically on a rigid slab, with imaginary modes and those under 50 cm⁻¹ raised to that, which understates the entropy of what is loosely bound.", "°C": [200, 300, 400], "forward": {"rev-vdW-DF2_zero_point_change_to_the_top_eV": -0.02, "rev-vdW-DF2_prefactor_over_the_top_at_300_°C_per_s": "2.3e+12", "log10_rate_constant_per_s": {"rev-vdW-DF2": [9.1, 9.7, 10.1], "r²SCAN+rVV10": [8.2, 8.9, 9.5], "optB88-vdW": [8.5, 9.2, 9.7], "RPBE": [9.0, 9.6, 10.0], "range": [0.9, 0.8, 0.6], "range_without_RPBE": [0.9, 0.8, 0.6]}}, "backward": {"rev-vdW-DF2_zero_point_change_to_the_top_eV": 0.0, "rev-vdW-DF2_prefactor_over_the_top_at_300_°C_per_s": "2.1e+12", "log10_rate_constant_per_s": {"rev-vdW-DF2": [8.9, 9.5, 10.0], "r²SCAN+rVV10": [6.6, 7.6, 8.3], "optB88-vdW": [9.4, 9.9, 10.3], "RPBE": [9.4, 9.9, 10.3], "range": [2.8, 2.3, 2.0], "range_without_RPBE": [2.8, 2.3, 2.0]}}}, "in_rev-vdW-DF2": {"apart": {"Al(N(CH3)2)I*": "Al to 1 Al and 1 Cu; N to 1 Al", "Al(N(CH3)2)*": "Al to 5 Al and 1 Cu; N to 1 Al", "I*": "I to 1 Al and 1 Cu"}, "along_the_path": {"before": {"eV_against_the_top_on_the_structures_mesh": -0.28, "parting_Al1–I11_Å": 2.54, "bonded": "Al to 2 Al and 1 Cu; N to 1 Al"}, "top": {"eV_against_the_top_on_the_structures_mesh": 0.0, "parting_Al1–I11_Å": 3.17, "bonded": "Al to 4 Al and 1 Cu; N to 1 Al; I to 1 Al"}, "after": {"eV_against_the_top_on_the_structures_mesh": -0.24, "parting_Al1–I11_Å": 4.46, "bonded": "Al to 4 Al and 1 Cu; N to 1 Al; I to 1 Al"}}, "at_the_top": {"bonds_to_the_slab_Å": {"Al1–Cu(s)": [2.41], "Al1–Al(s)": [2.72, 2.75, 2.75, 2.99], "N6–Al(s)": [2.08], "I11–Al(s)": [2.72]}, "own_bonds_Å": {"Al1–N6": 1.95, "C2–N6": 1.49, "N6–C7": 1.49, "Al1–I11": 3.17}, "bader_charge_e": -0.48, "bader_charges_e": {"Al1": 1.07, "C2": 0.27, "N6": -1.52, "C7": 0.28, "I11": -0.66}, "work_function_eV": {"clean": 4.6, "with_it": 4.26}, "d_band_centre_of_the_bonded_atoms_when_clean_eV": -3.3, "largest_move_of_a_slab_atom_Å": 0.78, "wavenumbers_cm-1": "29i 23 85 94 114 133 170 181 195 215 232 280 341 407 515 863 1004 1074 1079 1132 1196 1382 1408 1413 1434 1435 1452 2909 2914 2974 2978 2995 2997", "structure_Å": "Al1 0.00 0.00 0.78; C2 -2.06 -0.54 2.70; H3 -2.65 0.20 2.14; H4 -2.75 -1.26 3.16; H5 -1.51 -0.02 3.50; N6 -1.11 -1.24 1.79; C7 -0.35 -2.23 2.59; H8 -1.03 -2.96 3.05; H9 0.36 -2.78 1.95; H10 0.22 -1.72 3.39; I11 1.49 2.03 2.72; Al(s) 0.09 -0.24 -1.95; Al(s) -1.87 1.27 -0.72; Cu(s) 2.12 -0.34 -0.31; Al(s) 1.28 2.31 0.02; Al(s) -2.11 -2.02 0.14"}}, "notes_on_the_results": {"doubts": ["The top moves an atom of the slab by 0.78 Å, so it doesn't simply lie on the face as that was cut."]}, "run_times": ["a search for a fragment's poses with the learned potential PET-MAD (83 atoms): 743 s on 16 vCPUs (Intel Xeon).", "a search for a step's saddles with the learned potential PET-MAD (83 atoms): 688 s on 16 vCPUs (AMD EPYC).", "rev-vdW-DF2 search for a saddle and its ends in our DFT code, with the learned potential PET-MAD choosing the steps, 2 runs (83 atoms): 323 to 698 s each on 16 vCPUs (AMD EPYC).", "rev-vdW-DF2 relaxation of a slab in our DFT code (72 atoms): 53 s on 16 vCPUs (Intel Xeon).", "rev-vdW-DF2 single point on a slab in our DFT code, with a search for lower electronic states, 3 runs (72 to 83 atoms): 18 to 309 s each on 16 vCPUs (AMD EPYC, Intel Xeon).", "r²SCAN+rVV10 single point on a slab in our DFT code, with a search for lower electronic states, 2 runs (72 to 83 atoms): 152 to 469 s each on 16 vCPUs (Intel Xeon).", "optB88-vdW single point on a slab in our DFT code, with a search for lower electronic states, 2 runs (72 to 83 atoms): 28 to 168 s each on 16 vCPUs (AMD EPYC, Intel Xeon).", "RPBE single point on a slab in our DFT code, with a search for lower electronic states, 2 runs (72 to 83 atoms): 21 to 40 s each on 16 vCPUs (AMD EPYC).", "searches for saddles and their ends with a learned potential, and not DFT (83 atoms): 23 s on one shared H100.", "rev-vdW-DF2 force constants of an adsorbate by finite differences in our DFT code, 2 runs (83 atoms): 401 to 447 s each on 16 vCPUs (AMD EPYC)."]}